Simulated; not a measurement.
{"formula": "Mn2I5Cl", "space_group": "Pm", "property": "relaxed structure and formation energy", "method": {"name": "r²SCAN+U+rVV10 (U = 1.7 eV on Mn)", "program": "dft", "known_error": "On oxides and halides with a U in our tests, it missed measured formation enthalpies by 0.03 eV per atom and volumes by 2% on average. Its competing phases and elements may have used any of our builds. Put on one zero, their energies agreed within 0.13 meV per atom in nine of ten, but about one magnetic run in fifty ended in another state."}, "notes": ["A learned potential took the relaxation's first steps, and DFT finished it. No distortion of lower symmetry was looked for, except any that an order of spins or orbitals brings, so the crystal may be unstable against one.", "The values with spin–orbit coupling rest on a further run, with no atom moved and the spins started along c. All the others leave it out.", "The hull is built from a list of measured and predicted phases of these elements, in the same method. Most of those were relaxed by a learned potential and then loosely by DFT, which in a few left the potential's cell as it was.", "The energies of the metals with a U, and of O₂, F₂ and Cl₂, each have a shift that is fitted to measured formation enthalpies.", "A label such as I1 counts that element's sites, in the structure's order.", "The formation energy is relative to Mn's fitted energy, solid I₂ and Cl₂'s fitted energy.", "Our list of phases has no other structure of this formula, so none was compared.", "r²SCAN+U+rVV10 can choose the wrong magnetic order, or give one to a crystal that really has none."], "caution": "Some of these results are doubtful; see the notes after them.", "values": {"formation_energy_eV_per_atom": -0.628, "energy_above_hull_meV_per_atom": 156, "band_gap_eV": 0.0, "states_at_fermi_level_per_eV_per_atom": 0.26, "unenhanced_sommerfeld_coefficient_mJ_per_K2_per_mol_of_atoms": 0.61, "density_g_per_cm3": 4.76, "volume_Å3_per_atom": 33.98, "magnetic_order": "antiferromagnetic", "kind_of_order_is_decided_in_this_method": false, "net_moment_μB_per_formula_unit": 0.0, "formation_energy_with_spin_orbit_eV_per_atom": -0.626, "band_gap_with_spin_orbit_eV": 0.0, "states_at_fermi_level_with_spin_orbit_per_eV_per_atom": 0.31, "dimensions_of_bonding": 1, "is_polar": true, "nearest_neighbours_Å": {"Mn–Cl": 2.44, "Mn–I": 2.85}, "neighbours": {"Mn": "1 Cl at 2.44 Å and 5 I at 2.85 to 2.97 Å [MnClI₅ octahedron, angles 77 to 104°]", "I1, I2, I4 and I5": "2 Mn at 2.85 to 2.97 Å and 1 I at 3.26 to 3.46 Å", "I3": "2 Mn at 2.95 Å (76° apart) and 2 I at 3.39 and 3.46 Å", "Cl": "2 Mn at 2.44 Å (87° apart)"}, "shortest_distances_of_other_pairs_Å": {"Mn–Mn": 3.37}, "lowest_mixture_of_other_formulas": [{"formula": "MnI2", "space_group": "P-3m1", "share_of_atoms": 0.562, "formation_energy_eV_per_atom": -0.848, "structure_is_from": "the Materials Project"}, {"formula": "I2", "share_of_atoms": 0.25}, {"formula": "MnCl2", "space_group": "R-3m", "share_of_atoms": 0.188, "formation_energy_eV_per_atom": -1.635, "structure_is_from": "the Materials Project"}], "energy_above_that_mixture_meV_per_atom": 156}, "structure": {"cell": {"a": 6.327, "b": 7.017, "c": 6.475, "beta": 109}, "sites": [["Mn", "2c", 0, 0.2598, 0], ["I", "1a", 0.0015, 0, 0.3396], ["I", "1a", 0.3504, 0, 0.0034], ["I", "1a", 0.6872, 0, 0.6891], ["I", "1b", 0.0668, 0.5, 0.6692], ["I", "1b", 0.3384, 0.5, 0.3186], ["Cl", "1b", 0.7246, 0.5, 0.0094]], "relaxed_in": "r²SCAN+U+rVV10 (U = 1.7 eV on Mn)", "before_relaxation": {"source": "a calculated one from the Open Quantum Materials Database", "space_group": "Amm2", "cell": {"a": 6.506, "b": 12.627, "c": 7.272}, "sites": [["Mn", "4c", 0.2534, 0, 0], ["I", "2a", 0, 0, 0.3007], ["I", "4d", 0, 0.15, 0.8408], ["I", "4e", 0.5, 0.1532, 0.1633], ["Cl", "2b", 0.5, 0, 0.7556]]}}, "notes_on_the_results": {"notes": ["The states at the Fermi level are averaged over about 0.1 eV. Its bands overlap so little that this average may be what gives it most of them, so they and the Sommerfeld coefficient are only rough.", "The crystal's relaxation began in space group Amm2 with 8 atoms in the primitive cell, and didn't keep that symmetry.", "Through its 5 I and 1 Cl, Mn shares faces with 2 Mn.", "The strongest bonds, judged by their lengths, form chains, and the shortest contact between those is I–I at 3.26 Å.", "The magnetic order is undecided, since the lowest states are too close to rank with confidence.", "Against the structure on which the magnetic orders were first compared, the lowest one's relaxation strains the crystal by up to 9.3% and shifts atoms by up to 0.18 Å.", "Occupations of the d shells' natural orbitals, out of 1 for each spin, with U = 1.7 eV on Mn: Mn, majority 1.00 × 3, 0.99, 0.97 and minority 0.13, 0.11, 0.03 × 2, 0.02.", "The electrons with a U may settle in several states, and this is the lowest that a search found in this cell.", "It has no gap, as the valence and conduction bands overlap, by at least 0.17 eV.", "With spin–orbit coupling it has no gap, as the valence and conduction bands overlap by at least 0.24 eV. Without it there is none, as they overlap by at least 0.17 eV. The two overlaps come from different k-points, so a change in them needn't all be the coupling's.", "The crystal comes out as a metal with its U, which suits insulators: a U favours moments, and an order of charges or orbitals that would open a gap can be missed."]}, "run_times": {"relaxation_and_ground_state": ["The learned potential PET-OMat, first guess at the structure, which DFT may not use (8 atoms): 11 s on 4 vCPUs (AMD EPYC).", "r²SCAN+U+rVV10 single point, 15 runs (spin-polarised): from 22 s (8 atoms, 36 k-points) to 73 s (8 atoms, 144 k-points, light settings) on 4 vCPUs (Intel Xeon), summing to 10 min.", "r²SCAN+U+rVV10 single point, 53 runs (spin-polarised, light settings): from 10 s (8 atoms, 96 k-points) to 68 s (32 atoms, 32 k-points) on 16 vCPUs (Intel Xeon), summing to 22 min.", "r²SCAN+U+rVV10 search for the lowest filling of the orbitals, 3 runs (spin-polarised, light settings): from 32 s (8 atoms, 8 k-points) to 46 s (16 atoms, 4 k-points) on 4 vCPUs (Intel Xeon), summing to 2.0 min.", "r²SCAN+U+rVV10 relaxation, 17 runs (spin-polarised): from 36 s (8 atoms, 144 k-points, 4 steps) to 4.2 min (16 atoms, 72 k-points, 14 steps) on 16 vCPUs (Intel Xeon), summing to 30 min.", "r²SCAN+U+rVV10 single point with band energies, 2 runs (16 atoms, 168 k-points, spin-polarised): 70 s (bands at 32 k-points) and 4.1 min (bands at 148 k-points) on 16 vCPUs (Intel Xeon).", "r²SCAN+U+rVV10 single point with density of states (16 atoms, 36 k-points, 288-point k-mesh for the density of states, spin-polarised): 82 s on 16 vCPUs (Intel Xeon).", "r²SCAN+U+rVV10+SOC single point with density of states (16 atoms, 36 k-points, 288-point k-mesh for the density of states): 2.4 min on 16 vCPUs (Intel Xeon).", "r²SCAN+U+rVV10+SOC single point with band energies (16 atoms, 36 k-points, bands at 14 k-points): 92 s on 16 vCPUs (Intel Xeon).", "Together these used 18 vCPU-hours."]}}